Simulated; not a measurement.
{"formula": "Ba3Ag2PuO9", "space_group": "P-3m1", "property": "plasma frequency and Fermi velocity", "method": {"name": "r²SCAN", "program": "The DFT code and BoltzTraP2 26.3.1", "known_error": "In our tests on 28 metals, its plasma frequencies missed the measured ones by 13% in the median and were mostly too high, most of all in the magnets Fe and FeSn, at 1.7 and 2.6 times the measured."}, "notes": ["BoltzTraP2 interpolated the bands from 330 irreducible k-points. The sums over the Fermi surface are at 300 K, without spin–orbit coupling, averaged over magnetic domains. The plasma frequency is Drude's, unscreened. All electrons are taken to have one mean free path λ, which isn't calculated. Correlations that make electrons heavier are left out.", "In reality an actinide's 5f bands are much changed by spin–orbit coupling and by correlation, which are left out, so these figures are only a rough guide wherever those bands reach the Fermi level.", "These are the figures of the magnetic order that is given, and can change much with that order.", "The remaining notes are on the crystal's structure and ground state.", "A partly filled 5f shell has several states in r²SCAN, and a calculation can end in one that is up to 0.1 eV per atom above the lowest, with another gap and another ranking of the magnetic orders.", "r²SCAN puts the filled 5f levels of plutonium too high and the empty ones too low, which can close a gap.", "Without a U, r²SCAN can turn an insulating oxide or halide with moments into a metal.", "r²SCAN can give a metal moments that are too large, or that the real one lacks, and can choose the wrong order."], "caution": "The crystal's structure or ground state is in some doubt; see the notes after the results.", "values": {"plasma_frequency_eV": 1.55, "rms_fermi_velocity_1e5_m_per_s": 3.11, "resistivity_times_mean_free_path_1e-16_ohm_m2": 67.7, "lowest_plasma_frequency_eV": 0.48, "highest_plasma_frequency_eV": 1.87, "resistivity_times_mean_free_path_along_best_axis_1e-16_ohm_m2": 47.2, "resistivity_times_mean_free_path_along_worst_axis_1e-16_ohm_m2": 524}, "structure": {"cell": {"a": 5.952, "c": 7.408}, "sites": [["Ag", "2d", "1/3", "2/3", 0.1642], ["Ba", "1a", 0, 0, 0], ["Ba", "2d", "1/3", "2/3", 0.7011], ["Pu", "1b", 0, 0, 0.5], ["O", "3e", 0.5, 0, 0], ["O", "6i", 0.158, 0.842, 0.3434]], "relaxed_in": "r²SCAN", "starting_structure": "a calculated one from the Alexandria database"}, "ground_state": {"method": "r²SCAN", "program": "dft", "energy_above_hull_meV_per_atom": 27, "magnetic_order": "antiferromagnetic"}, "notes_on_the_results": {"notes": ["The plasma frequency is 1.87 eV in the ab plane and 0.48 along c, with a root mean square of 1.55. On their own k-mesh, these sums have 0.14 states per eV and atom at the Fermi level.", "The resistivity times λ is 47.2 × 10⁻¹⁶ Ω m² in the ab plane and 524 along c, with a harmonic mean of 67.7.", "The remaining notes are on the crystal's structure and ground state.", "The ground state's moments on plutonium are the spins alone, without the orbital moments that spin–orbit coupling brings. The real moments on plutonium, and their order, may be quite different, or they may vanish."]}, "run_times": {"this_property": ["r²SCAN single point with band energies, 5 runs (30 atoms, 288 k-points, spin-polarised): from 1.9 min (bands at 53 k-points) to 9.1 min (bands at 330 k-points) on 16 vCPUs, summing to 33 min.", "BoltzTraP2, band interpolation and Boltzmann transport, 3 runs (30 atoms, 6 bands): from 2 s (53 irreducible k-points) to 4 s (330 irreducible k-points) on 4 vCPUs (Intel Xeon), summing to 9 s.", "Together these used 8.8 vCPU-hours."]}}